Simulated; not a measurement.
{"formula": "Sr3Cu2In9", "space_group": "Immm", "property": "relaxed structure and formation energy", "method": {"name": "r²SCAN", "program": "dft", "known_error": "On alloys and other crystals with few anions or none in our tests, it missed measured formation enthalpies by 0.05 eV per atom and volumes by 1.5% on average. Its competing phases and elements may have used any of our builds. Put on one zero, their energies agreed within 0.13 meV per atom in nine of ten, but about one magnetic run in fifty ended in another state."}, "notes": ["A learned potential took the relaxation's first steps, and DFT finished it. No distortion of lower symmetry was looked for, except any that an order of spins or orbitals brings, so the crystal may be unstable against one.", "The hull is built from a list of measured and predicted phases of these elements, in the same method. Most of those were relaxed by a learned potential and then loosely by DFT, which in a few left the potential's cell as it was.", "In our tests the cohesive energies of 22 transition metals missed by 0.4 eV per atom on average, and a compound carries its elements' errors in proportion.", "The states at the Fermi level are averaged over about 0.1 eV.", "A label such as Sr1 counts that element's sites, in the structure's order.", "The formation energy is relative to fcc Sr (ferromagnetic in r²SCAN, unlike the real metal; the moments lower that metal by about 8 meV per Sr atom), fcc Cu and tetragonal In.", "Our list of phases has no other structure of this formula, so none was compared."], "values": {"formation_energy_eV_per_atom": -0.368, "energy_above_hull_meV_per_atom": 59, "cohesive_energy_eV_per_atom": 2.85, "band_gap_eV": 0.0, "states_at_fermi_level_per_eV_per_atom": 0.34, "unenhanced_sommerfeld_coefficient_mJ_per_K2_per_mol_of_atoms": 0.8, "density_g_per_cm3": 6.58, "volume_Å3_per_atom": 25.64, "magnetic_order": "none", "dimensions_of_bonding": 3, "is_polar": false, "nearest_neighbours_Å": {"Cu–In": 2.71, "In–In": 2.92, "Sr–In": 3.47}, "neighbours": {"Sr1": "12 In (8 at 3.53 and 4 at 3.58 Å), 4 Cu at 3.90 Å and 2 Sr at 4.28 Å", "Sr2": "14 In (10 at 3.47 to 3.50 and 4 at 4.04 to 4.10 Å), 2 Cu at 3.53 Å and 1 Sr at 4.28 Å", "Cu": "8 In (2 at 2.71, 4 at 2.93 and 2 at 3.42 Å) and 4 Sr (2 at 3.53 and 2 at 3.90 Å)", "In1": "4 In at 2.98 Å, 4 Cu at 3.42 Å and 4 Sr at 3.47 Å [distorted cuboctahedron]", "In2": "5 In (4 at 2.92 to 3.07 and 1 at 3.46 Å), 2 Cu at 2.93 Å and 4 Sr (2 at 3.49, 1 at 3.58 and 1 at 4.04 Å)", "In3": "1 Cu at 2.71 Å, 4 In (2 at 2.92, 1 at 2.96 and 1 at 3.07 Å) and 4 Sr (2 at 3.50 and 2 at 3.53 Å)"}, "lowest_mixture_of_other_formulas": [{"formula": "SrIn2", "space_group": "P6_3/mmc", "share_of_atoms": 0.621, "formation_energy_eV_per_atom": -0.621, "structure_is_from": "the Materials Project"}, {"formula": "CuIn2", "space_group": "Fm-3m", "share_of_atoms": 0.279, "formation_energy_eV_per_atom": -0.078, "structure_is_by_analogy": true}, {"formula": "SrCu7In6", "space_group": "Cmcm", "share_of_atoms": 0.1, "formation_energy_eV_per_atom": -0.191, "structure_is_from": "the Materials Project"}], "energy_above_that_mixture_meV_per_atom": 59}, "structure": {"cell": {"a": 4.736, "b": 11.131, "c": 13.618}, "sites": [["Sr", "2a", 0, 0, 0], ["Sr", "4i", 0, 0, 0.314], ["Cu", "4h", 0, 0.2214, 0.5], ["In", "2d", 0.5, 0, 0.5], ["In", "8l", 0, 0.2815, 0.127], ["In", "8l", 0, 0.3672, 0.3409]], "relaxed_in": "r²SCAN", "before_relaxation": {"source": "a calculated one from the Alexandria database", "space_group": "Immm", "cell": {"a": 4.858, "b": 11.1, "c": 13.691}, "sites": [["Sr", "2a", 0, 0, 0], ["Sr", "4i", 0, 0, 0.3095], ["Cu", "4h", 0, 0.2012, 0.5], ["In", "2d", 0.5, 0, 0.5], ["In", "8l", 0, 0.2828, 0.1319], ["In", "8l", 0, 0.3655, 0.3473]]}}, "notes_on_the_results": {"notes": ["No moments survive from a start with parallel spins."]}, "run_times": {"relaxation_and_ground_state": ["The learned potential PET-MAD, first guess at the structure, which DFT may not use (14 atoms): 13 s on 4 vCPUs (Intel Xeon).", "r²SCAN single point, 2 runs (14 atoms): 19 s (96 k-points, light settings) and 20 s (24 k-points, spin-polarised) on 4 vCPUs.", "r²SCAN single point, 2 runs (14 atoms): 9 s (96 k-points, spin-polarised, light settings) and 16 s (288 k-points) on 16 vCPUs (AMD EPYC).", "r²SCAN relaxation (14 atoms, 135 k-points, 5 steps): 14 s on 16 vCPUs (AMD EPYC).", "r²SCAN single point with band energies (14 atoms, 135 k-points, bands at 114 k-points): 16 s on 16 vCPUs (AMD EPYC).", "Together these used 18 vCPU-minutes."]}}